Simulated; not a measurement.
{"title": "On fluorinated α-Al₂O₃(0001), with 10.2 F per nm², one Al atom takes 1 NH₃", "sort": "ligand addition", "process": "A model of a step in thermal atomic layer etching. Materials and reagents are varied systematically, so this pair needn't be a known or workable etch.", "surface": "fluorinated α-Al₂O₃(0001), with 10.2 F per nm². The reacting atom is one of the top Al atoms, chosen for its bonds to F. As prepared it has 2 O and 2 F as neighbours, of which 1 F is terminal. But the starting surface here is a rebuilt form that a search found, 0.97 eV below the prepared one in r²SCAN+rVV10, in which the Al atom has moved 5.5 Å and has 3 F and 3 O as neighbours.", "notation": "Each energy is that of its equation's right side less the left, so it's negative where energy is released. What isn't in square brackets is a gas.", "series": [{"series": "On fluorides and fluorinated surfaces, a metal atom takes 1 NH₃", "what_changes": "the surface", "here": "fluorinated α-Al₂O₃(0001), with 10.2 F per nm²"}, {"series": "On surfaces of Al₂O₃ that end in a halide, a metal atom takes 1 NH₃", "what_changes": "the face or the site", "here": "fluorinated α-Al₂O₃(0001), with 10.2 F per nm²"}, {"series": "On fluorinated α-Al₂O₃(0001), with 10.2 F per nm², one Al atom takes 1 of a neutral base", "what_changes": "the ligand", "here": "NH₃"}, {"series": "On fluorinated α-Al₂O₃(0001), with 10.2 F per nm², one Al atom takes one NH₃ after another", "what_changes": "their number", "here": 1}], "method": {"slab": "The slab was cut from the bulk crystal, with 4 Al–O₃–Al layers, of which the lowest is held. Some of the top layer's O were each exchanged for two F, at places that were sought with the learned potential PET-MAD and ranked in r²SCAN+rVV10. Its back has the same ending, which is held too. For this record DFT relaxed all but the 42 held atoms of the slab's 154 (Al₅₆O₇₀F₂₈), in a periodic cell of 12.58 by 12.58 Å at 120° (1.37 nm²) that is 30 Å high.", "dft": "Plane-wave PAW DFT in our DFT code, with a cutoff of 570 eV (around which the plane waves fade out), the Γ point alone, Gaussian smearing of 0.02 eV and a dipole correction. Each gas is one molecule in a box, at the same cutoff. Structures were converged on r²SCAN+rVV10's own forces, to 0.03 eV/Å unless a doubt says otherwise, by our optimiser, in which a learned potential only chooses the next point. Each energy is then a single point with a search for lower electronic states, magnetic ones included. The values in HSE06-D3(BJ), rev-vdW-DF2, RPBE and ωB97M-V are such single points on r²SCAN+rVV10's structures, and not those methods' own minima or saddles. RPBE has no dispersion term, so can put a state that dispersion binds, as it does a large adsorbed molecule, far too high.", "search": "Each changed surface was searched with the potential PET-MAD-S 1.6, learned from r²SCAN without spin, with D3(BJ) added, in 432 to 672 relaxations from random starts, short hot dynamics, ligands placed anew and hops of anions. Only forms in which every ligand is whole and bonded to the reacting atom, and no other metal atom has moved by over 1.6 Å, were counted. Those counts include a deeper search, from new starts and with more moves of anions, for the starting surface, the surface with 1 NH₃ on its Al atom and the surface without its Al atom and 3 F. The prepared surface stays the start unless DFT puts another form over 0.1 eV lower. A further search began from a form of the state before that DFT had relaxed. The vacancy was also searched without the limit on moves, which found nothing over 0.1 eV below the given form. More starts were then made from these states' forms and their relatives' (with other ligands, or more or fewer, on this slab or a like one), and most were first relaxed and ranked with a second learned potential. Such a start led DFT to the given form of [the starting surface] and [the surface without its Al atom and 3 F]. This record's counts and times leave out that ranking, and the starts that weren't kept. Molecules' shapes and spins were searched with the learned potential OrbMol-v2. DFT relaxed the lowest one or few of each, and its own lowest is given. A lower form may exist."}, "known_errors": ["This sort of step hasn't been checked against measurements on surfaces.", "A search with twice the effort and another seed led DFT to a form of one of the changed surfaces over 0.1 eV lower in 11 of 46 repeated cases (by up to 1.33 eV). Those repeats were made without any deeper search. On halides, slabs with 1.5 to 2.1 times the atoms changed 12 cases' energies by 0.076 eV on average (2.1% of their mean size), and by at most 0.22. VASP, on the same structures and where it found the same total moments, changed 26 cases' energies by 0.035 eV on average (1.3% of their mean size), and by at most 0.18. A finer k-mesh changed 24 cases' energies by 0.007 eV on average (0.2% of their mean size), and by at most 0.08.", "With two or more ligands on the atom, one search alone can miss a far lower form. ", "Molecules and crystals passed our check of the changes between like cases, against measured or tabulated enthalpies, which include the vibrations that these energies lack. r²SCAN+rVV10's mean errors, with their shares of the enthalpies' mean size, were 0.17 eV (5%) for 19 sublimations of halides, 0.10 eV (9%) for 13 gaseous dimers and adducts, 0.31 eV (33%) for 9 gas reactions that each exchange two to four F for Cl (half of it from InF₃ alone) and 0.33 eV (35%) for 4 reactions that form gaseous acetylacetonates. In the first two groups its values mostly lie above the enthalpies. On r²SCAN+rVV10's structures the four shares were 4, 8, 50 and 52% in HSE06-D3(BJ); 11, 10, 39 and 46% in rev-vdW-DF2; 43, 42, 41 and 53% in RPBE; 4, 5, 35 and 24% in ωB97M-V.", "Energies are electronic ones, extrapolated to no smearing, with no zero-point, thermal or entropy terms and no spin–orbit coupling. They hold for this slab and coverage, and the slab's size wasn't varied for this case.", "These are differences between minima. No barrier was calculated, nor any decomposition of the ligands, and each gas is the one written molecule, though some would condense or form larger ones."], "values": [{"quantity": "energy to take up the last ligand", "definition": "[the starting surface] + NH₃ → [the surface with 1 NH₃ on its Al atom]", "eV": {"r²SCAN+rVV10": -2.02, "HSE06-D3(BJ)": -2.03, "rev-vdW-DF2": -1.9, "RPBE": -1.59, "ωB97M-V": -1.95}, "agreement": "The 4 methods with dispersion agree on the sign, and span 0.13 eV, or 6% of r²SCAN+rVV10's value. RPBE, without dispersion, has the same sign as r²SCAN+rVV10."}, {"quantity": "energy for the atom to leave with its ligands", "definition": "[the surface with 1 NH₃ on its Al atom] → [the surface without its Al atom and 3 F] + AlF₃(NH₃)", "eV": {"r²SCAN+rVV10": 4.6, "HSE06-D3(BJ)": 4.5, "rev-vdW-DF2": 4.08, "RPBE": 2.96, "ωB97M-V": 4.45}, "agreement": "The 4 methods with dispersion agree on the sign, and span 0.52 eV, or 11% of r²SCAN+rVV10's value. RPBE, without dispersion, has the same sign as r²SCAN+rVV10."}, {"quantity": "energy for the atom to leave as its plain halide", "definition": "[the starting surface] → [the surface without its Al atom and 3 F] + AlF₃", "eV": {"r²SCAN+rVV10": 4.46, "HSE06-D3(BJ)": 4.29, "rev-vdW-DF2": 3.89, "RPBE": 2.86, "ωB97M-V": 4.3}, "agreement": "The 4 methods with dispersion agree on the sign, and span 0.57 eV, or 13% of r²SCAN+rVV10's value. RPBE, without dispersion, has the same sign as r²SCAN+rVV10."}, {"quantity": "energy of the whole removal from this site", "definition": "[the starting surface] + NH₃ → [the surface without its Al atom and 3 F] + AlF₃(NH₃)", "eV": {"r²SCAN+rVV10": 2.58, "HSE06-D3(BJ)": 2.47, "rev-vdW-DF2": 2.18, "RPBE": 1.37, "ωB97M-V": 2.51}, "agreement": "The 4 methods with dispersion agree on the sign, and span 0.40 eV, or 16% of r²SCAN+rVV10's value. RPBE, without dispersion, has the same sign as r²SCAN+rVV10."}], "notes": ["In the search for the surface with 1 NH₃ on its Al atom, the learned potential met a form 0.13 eV below its own lowest, in which a ligand was no longer bonded to the reacting atom, and which DFT didn't calculate. That form was passed over, so the state may be metastable.", "With 1 NH₃, 1 of the surface's own F has gone to a new site, and that state's energy includes this, on which the methods can differ much."], "states": {"about": "All of these are r²SCAN+rVV10's, unless a key names another method. An atom's number is its place in the cell, and a bonded neighbour is any atom within about 1.3 times the sum of the covalent radii. A slab's gap and edges are those of the whole thin slab at its k-points, surface states and underside included, so they aren't the material's own. Where a molecule has no bound empty level, its LUMO is a state of its box. The dipole is the whole cell's, and is positive where its positive end is on top. Numbers differ from state to state. Positions are those of the reacting atom, its ligands and their bonded neighbours, or of the atoms around a vacancy, with the vacuum along +z.", "each": [{"state": "the starting surface", "formula": "Al₅₆O₇₀F₂₈", "other_starts_relaxed_by_dft_lie_higher_by_eV": [0.2, 0.27, 0.4, 0.97], "bonded_neighbours_Å": {"Al144": "F136 1.73, F149 1.85, F150 1.91, O127 1.89, O125 1.92, O121 1.93"}, "bonds_that_tie_it_to_the_surface_Å": {"Al144": [1.73, 1.85, 1.89, 1.91, 1.92, 1.93]}, "bader_charges_e": {"Al144": 2.62}, "gap_eV": {"r²SCAN+rVV10": 5.84, "HSE06-D3(BJ)": 6.89}, "band_edges_from_the_vacuum_eV": {"r²SCAN+rVV10": {"highest_filled": -8.89, "lowest_empty": -3.05}, "HSE06-D3(BJ)": {"highest_filled": -9.8, "lowest_empty": -2.9}}, "dipole_e_Å": 0.89, "positions_Å": "O121 10.51 3.51 14.92; O125 9.64 1.13 14.73; O127 12.09 1.51 14.76; F136 9.49 2.67 16.96; Al144 10.77 1.96 16.04; F149 10.54 0.27 16.77; F150 12.40 2.51 16.88"}, {"state": "the surface with 1 NH₃ on its Al atom", "formula": "Al₅₆NH₃O₇₀F₂₈", "other_starts_relaxed_by_dft_lie_higher_by_eV": [1.28, 1.49, 1.49, 1.8], "bonded_neighbours_Å": {"Al144": "F136 1.79, F152 1.91, O127 1.86, O125 1.93, O121 1.94, N155 1.97"}, "bonds_that_tie_it_to_the_surface_Å": {"Al144": [1.79, 1.86, 1.91, 1.93, 1.94]}, "ligands'_bonds_to_metal_atoms_Å": ["NH₃: N155–Al144 1.97"], "rise_from_its_starting_place_Å": 0.05, "bader_charges_e": {"Al144": 2.6, "N155": -1.3, "sum over the ligands": 0.06}, "gap_eV": {"r²SCAN+rVV10": 6.31, "HSE06-D3(BJ)": 7.34}, "band_edges_from_the_vacuum_eV": {"r²SCAN+rVV10": {"highest_filled": -8.34, "lowest_empty": -2.03}, "HSE06-D3(BJ)": {"highest_filled": -9.24, "lowest_empty": -1.9}}, "dipole_e_Å": 1.39, "positions_Å": "O121 10.53 3.45 14.90; O125 9.67 1.12 14.68; O127 12.20 1.40 15.11; F136 9.17 2.51 16.77; Al144 10.72 1.93 16.09; F152 10.37 0.20 16.81; N155 11.55 2.74 17.68; H156 11.41 3.75 17.67; H157 12.54 2.53 17.84; H158 11.04 2.41 18.50"}, {"state": "NH₃", "formula": "NH₃", "bader_charges_e": {"N1": -1.05}}, {"state": "the surface without its Al atom and 3 F", "formula": "Al₅₅O₇₀F₂₅", "other_starts_relaxed_by_dft_lie_higher_by_eV": [0.55, 0.56, 0.66, 0.76, 0.76, 0.93], "bonded_neighbours_Å": {"O125": "Al143 1.69, Al119 1.81, Al106 1.92", "O127": "Al144 1.74, Al113 1.78, Al106 1.87", "O121": "Al141 1.74, Al117 1.78, Al106 1.86", "Al141": "F147 1.64, F134 1.88, O133 1.74, O121 1.74", "Al143": "O125 1.69, O120 1.70, O129 1.71", "F148": "Al144 1.64", "Al119": "O133 1.77, O125 1.81, O88 1.90, O101 1.94, O98 2.00, F136 1.81", "F136": "Al119 1.81, Al110 1.83"}, "gap_eV": {"r²SCAN+rVV10": 5.66, "HSE06-D3(BJ)": 6.65}, "dipole_e_Å": 0.97, "positions_Å": "Al119 8.04 1.61 13.92; O121 10.47 3.60 14.77; O125 9.54 1.13 14.81; O127 12.18 1.55 14.78; F136 6.96 0.37 14.67; Al141 8.96 3.99 15.53; Al143 9.84 -0.53 15.00; F148 13.44 2.67 17.14"}, {"state": "AlF₃(NH₃)", "formula": "AlNH₃F₃", "bonded_neighbours_Å": {"Al1": "F2 1.65, F4 1.65, F3 1.65, N5 1.99"}, "bader_charges_e": {"Al1": 2.6, "F2": -0.89, "F3": -0.89, "F4": -0.89, "N5": -1.23}, "homo_lumo_gap_eV": {"r²SCAN+rVV10": 7.77, "HSE06-D3(BJ)": 8.59}, "positions_Å": "Al1 8.15 7.11 8.16; F2 9.35 6.44 7.25; F3 6.66 6.39 8.08; F4 8.59 7.71 9.64; N5 7.81 8.79 7.16; H6 8.42 8.87 6.35; H7 7.97 9.61 7.75; H8 6.85 8.83 6.83"}, {"state": "AlF₃", "formula": "AlF₃", "bonded_neighbours_Å": {"Al1": "F4 1.63, F3 1.63, F2 1.63"}, "bader_charges_e": {"Al1": 2.6, "F4": -0.87}}]}, "run_times": ["r²SCAN+rVV10 relaxation in our DFT code, with the learned potential PET-MAD choosing the steps, 26 runs (150 to 158 atoms): 70 to 509 s each on 16 vCPUs (AMD EPYC, AMD EPYC 9755, Intel Xeon, Intel Xeon 6975P-C).", "r²SCAN+rVV10 single point in our DFT code, with a search for lower electronic states, 25 runs (150 to 158 atoms): 54 to 231 s each on 16 vCPUs (AMD EPYC, AMD EPYC 9755, Intel Xeon, Intel Xeon 6975P-C).", "search for low forms with the learned potential PET-MAD and D3(BJ), 9 runs (150 to 158 atoms): 1,059 to 7,473 s each on 16 vCPUs (AMD EPYC).", "search for low forms with the learned potential PET-MAD and D3(BJ), 2 runs (154 atoms): 2,964 to 3,187 s each on 32 vCPUs (AMD EPYC, Intel Xeon).", "rev-vdW-DF2 single point in our DFT code, with a search for lower electronic states, 4 runs (150 to 158 atoms): 73 to 110 s each on 16 vCPUs (AMD EPYC, AMD EPYC 9755).", "RPBE single point in our DFT code, with a search for lower electronic states, 4 runs (150 to 158 atoms): 62 to 99 s each on 16 vCPUs (AMD EPYC 9755, Intel Xeon).", "HSE06-D3(BJ) single point in our DFT code, with a search for lower electronic states, 4 runs (150 to 158 atoms): 13 to 21 s each on one H100.", "ωB97M-V single point in our DFT code, with a search for lower electronic states, 4 runs (150 to 158 atoms): 31 to 36 s each on one H100.", "search for a molecule's low forms with the learned potential OrbMol-v2, 3 runs (4 to 8 atoms): 14 to 21 s each on 8 vCPUs (AMD EPYC, Intel Xeon).", "r²SCAN+rVV10 relaxation of a molecule in our DFT code, with the learned potential OrbMol-v2 choosing the steps, 3 runs (4 to 8 atoms): 13 to 26 s each on 16 vCPUs (AMD EPYC).", "r²SCAN+rVV10 single point of a molecule in our DFT code, with a search for lower electronic states, 3 runs (4 to 8 atoms): 29 to 36 s each on 8 vCPUs (AMD EPYC).", "rev-vdW-DF2 single point of a molecule in our DFT code, with a search for lower electronic states, 3 runs (4 to 8 atoms): 18 to 36 s each on 8 vCPUs (AMD EPYC).", "RPBE single point of a molecule in our DFT code, with a search for lower electronic states, 3 runs (4 to 8 atoms): 10 to 14 s each on 8 vCPUs (AMD EPYC).", "HSE06-D3(BJ) single point of a molecule in our DFT code, with a search for lower electronic states, 3 runs (4 to 8 atoms): 20 to 43 s each on 8 vCPUs (AMD EPYC).", "ωB97M-V single point of a molecule in our DFT code, with a search for lower electronic states, 3 runs (4 to 8 atoms): 63 to 83 s each on 8 vCPUs (AMD EPYC)."]}